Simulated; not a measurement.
{"formula": "C16H14K2N6O5", "space_group": "C2", "property": "electronic permittivity and Born charges", "method": {"name": "HSE06 perturbation theory, with the ions held, on the structure from r²SCAN+rVV10", "program": "dft", "known_error": "In our tests of HSE06 on 19 crystals without moments, the electronic permittivity was typically 2% from the measured one, and at worst 35% too low, but no tested crystal was molecular or hydrogen-bonded."}, "notes": ["The indices and the reflectance, at normal incidence, hold well below the gap and above the vibrations, and the polarisability is by Clausius and Mossotti's relation. A single permittivity is a mean over directions, and the single index and the reflectance follow from the mean electronic permittivity. The principal indices are listed lowest first, and the birefringence is their spread.", "Tensors have x along a and y in the plane of a and b, and a Born tensor is that of the atom at its site's listed position, with a row for each direction of the field. An element's sites are numbered in the structure's order.", "The structure's stability wasn't tested in HSE06.", "The remaining notes are on the crystal's structure and ground state.", "The gap in r²SCAN+rVV10 is typically 20 to 30% too narrow, by our tests."], "structure": {"cell": {"a": 11.877, "b": 4.532, "c": 17.212, "beta": 106.69}, "sites": [["K", "4c", 0.1185, -0.0122, 0.9302], ["C", "4c", 0.0072, 0.7116, 0.3872], ["C", "4c", 0.0297, 0.8861, 0.3263], ["C", "4c", 0.0978, 0.5344, 0.4312], ["C", "4c", 0.1403, 0.8798, 0.312], ["C", "4c", 0.1925, 0.9543, 0.1283], ["C", "4c", 0.212, 0.1414, 0.2056], ["C", "4c", 0.2085, 0.5306, 0.4161], ["C", "4c", 0.2326, 0.7027, 0.3564], ["O", "2a", 0, 0.3696, 0], ["O", "4c", 0.1082, 0.7758, 0.1118], ["O", "4c", 0.2365, 0.5003, 0.9119], ["N", "4c", 0.021, 0.1909, 0.228], ["N", "4c", 0.0404, 0.0805, 0.7274], ["N", "4c", 0.1301, 0.0757, 0.2508], ["H", "4c", 0.0485, 0.5034, 0.0409], ["H", "4c", 0.0779, 0.7132, 0.6014], ["H", "4c", 0.0848, 0.3916, 0.4784], ["H", "4c", 0.2024, 0.374, 0.1886], ["H", "4c", 0.1835, 0.1964, 0.6567], ["H", "4c", 0.1987, 0.6042, 0.7557], ["H", "4c", 0.2239, 0.8877, 0.547]], "relaxed_in": "r²SCAN+rVV10", "starting_structure": "a measured one from the Crystallography Open Database"}, "values": {"electronic_permittivity": 2.62, "refractive_index": 1.62, "principal_refractive_indices": [1.56, 1.604, 1.689], "birefringence": 0.129, "reflectance_below_the_gap": 0.056, "electronic_polarisability_Å3_per_formula_unit": 37.1, "electronic_permittivity_tensor": [[2.78, 0, -0.12], [0, 2.43, 0], [-0.12, 0, 2.64]], "born_charges_e": [{"site": "K", "mean": 1.27, "tensor": [[1.23, -0.02, 0.03], [-0.07, 1.12, 0.05], [0.02, 0.01, 1.46]]}, {"site": "C1", "mean": 0.08, "tensor": [[0.18, -0.06, 0.06], [-0.03, 0, -0.22], [-0.01, -0.2, 0.05]]}, {"site": "C2", "mean": -0.02, "tensor": [[-0.18, 0.13, -0.12], [-0.03, 0.04, 0.08], [0.16, -0.01, 0.08]]}, {"site": "C3", "mean": -0.2, "tensor": [[-0.23, 0.12, -0.1], [0.17, -0.17, -0.07], [-0.19, -0.06, -0.2]]}, {"site": "C4", "mean": 0.12, "tensor": [[-0.25, 0.1, 0], [0.12, 0.25, -0.14], [-0.01, -0.22, 0.36]]}, {"site": "C5", "mean": 1.74, "tensor": [[2.25, 0.77, -0.76], [0.94, 1.25, 0.48], [-0.58, 0.63, 1.73]]}, {"site": "C6", "mean": 0.21, "tensor": [[0.58, 0.18, -0.13], [0.07, -0.01, -0.17], [-0.44, -0.36, 0.05]]}, {"site": "C7", "mean": -0.07, "tensor": [[0.13, -0.01, -0.05], [-0.1, -0.15, -0.02], [0.06, -0.01, -0.2]]}, {"site": "C8", "mean": -0.06, "tensor": [[-0.03, -0.16, 0.08], [-0.05, -0.11, -0.16], [-0.04, -0.06, -0.06]]}, {"site": "O1", "mean": -1.22, "tensor": [[-1.01, 0, -0.15], [0, -1.12, 0], [-0.2, 0, -1.52]]}, {"site": "O2", "mean": -1.45, "tensor": [[-1.53, -0.75, -0.24], [-0.65, -1.53, -0.44], [-0.13, -0.44, -1.3]]}, {"site": "O3", "mean": -1.47, "tensor": [[-1.88, 0.16, 0.87], [0.38, -0.93, -0.11], [0.61, 0.09, -1.58]]}, {"site": "N1", "mean": -0.03, "tensor": [[0.99, -0.04, -0.23], [-0.13, -0.46, 0.27], [-0.22, 0.27, -0.63]]}, {"site": "N2", "mean": -0.42, "tensor": [[-0.81, 0.42, 0.55], [-0.09, -0.15, 0.28], [0.14, 0.03, -0.28]]}, {"site": "N3", "mean": -0.38, "tensor": [[-0.83, 0.21, -0.16], [-0.08, -0.14, 0.01], [0.27, 0.01, -0.17]]}, {"site": "H1", "mean": 0.65, "tensor": [[0.43, 0.21, 0.22], [0.18, 0.67, 0.35], [0.24, 0.43, 0.87]]}, {"site": "H2", "mean": 0.09, "tensor": [[-0.04, -0.01, 0.02], [0.01, 0.17, -0.08], [0.05, -0.02, 0.14]]}, {"site": "H3", "mean": 0.08, "tensor": [[0.12, -0.08, 0.06], [-0.05, 0.09, 0.11], [0.07, 0.14, 0.05]]}, {"site": "H4", "mean": 0.11, "tensor": [[0.05, -0.06, 0.05], [0, 0.18, -0.05], [0.1, -0.03, 0.09]]}, {"site": "H5", "mean": 0.18, "tensor": [[0.24, 0.01, -0.05], [0.04, 0.19, -0.12], [-0.04, -0.05, 0.13]]}, {"site": "H6", "mean": 0.07, "tensor": [[0.07, -0.03, 0.01], [0, 0.17, -0.02], [0.08, -0.05, -0.03]]}, {"site": "H7", "mean": 0.11, "tensor": [[0.03, -0.05, -0.04], [-0.05, 0.11, -0.05], [-0.04, -0.02, 0.19]]}]}, "ground_state": {"method": "r²SCAN+rVV10", "program": "dft", "energy_above_hull_meV_per_atom": 212, "magnetic_order": "none"}, "notes_on_the_results": {"notes": ["Light that passes straight through the layers has indices of 1.560 and 1.667, which differ by 0.106.", "The remaining notes are on the crystal's structure and ground state.", "Its volume ends 7% smaller than in the measured structure from which it began. The calculation leaves out thermal and zero-point expansion."]}, "run_times": {"this_property": ["HSE06 single point (43 atoms, 12 k-points): 16 s on 16 vCPUs (AMD EPYC).", "HSE06 DFPT permittivity and Born charges with their ground state (43 atoms, 12 k-points, further k-points of its own for the field's response): 2.6 min on 32 vCPUs (Intel Xeon).", "Together these used 87 vCPU-minutes."]}}